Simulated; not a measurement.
{"formula": "Mg2V2O7", "space_group": "C2/c", "property": "infrared spectrum", "method": {"name": "r²SCAN, from the harmonic vibrations at Γ and the Born charges", "program": "dft", "known_error": "In our tests of r²SCAN on 200 measured infrared and Raman lines of 41 crystals, half of the frequencies were within 1.6% and nine in ten within 7%, soft ones worst, but no intensity was compared with a measurement."}, "notes": ["By symmetry, the optical modes are 16Ag + 17Bg, seen in Raman spectra alone; and 15Au + 15Bu, seen in infrared spectra alone.", "Only a few kinds of bond are examined in naming a mode's motion, so it may also stretch others.", "The lines are at their harmonic, transverse frequencies. Stability away from Γ wasn't calculated. Intensities are areas, averaged over directions and for a mole of the formula as it's written. A relative one has the largest as 100, and is null where symmetry forbids the line. Brackets give the direction of the field that is absorbed. Only the main shares of the kinetic energy are given.", "The remaining notes are on the crystal's structure and ground state.", "In our tests on thirteen oxides of pentavalent V, the gap in r²SCAN was from 13% narrower than the measured one to 30% wider, and more often wider."], "values": {"infrared_active_lines": 30, "strongest_line_cm-1": 717, "its_intensity_km_per_mol": 3231, "total_intensity_km_per_mol": 10005, "highest_polar_longitudinal_frequency_cm-1": 1024, "lines": [{"frequency_cm-1": 72, "symmetry": "Au (∥ b)", "relative_intensity": 0, "raman_active": false, "kinetic_energy": "O 82%", "motion": "bends V₂O₇ groups"}, {"frequency_cm-1": 75, "symmetry": "Ag", "relative_intensity": null, "raman_active": true, "kinetic_energy": "O 66%, V 34%", "motion": "shifts V₂O₇ groups"}, {"frequency_cm-1": 91, "symmetry": "Bg", "relative_intensity": null, "raman_active": true, "kinetic_energy": "O 46%, V 45%", "motion": "shifts V₂O₇ groups"}, {"frequency_cm-1": 107, "symmetry": "Bg", "relative_intensity": null, "raman_active": true, "kinetic_energy": "O 82%, V 17%", "motion": "bends V₂O₇ groups"}, {"frequency_cm-1": 111, "symmetry": "Ag", "relative_intensity": null, "raman_active": true, "kinetic_energy": "O 89%", "motion": "bends V₂O₇ groups"}, {"frequency_cm-1": 127, "symmetry": "Bu (⊥ b)", "relative_intensity": 0, "raman_active": false, "kinetic_energy": "O 73%, Mg 17%"}, {"frequency_cm-1": 130, "symmetry": "Bu (⊥ b)", "relative_intensity": 0, "raman_active": false, "kinetic_energy": "O 75%, V 18%", "motion": "bends V₂O₇ groups"}, {"frequency_cm-1": 145, "symmetry": "Bg", "relative_intensity": null, "raman_active": true, "kinetic_energy": "O 67%, V 30%", "motion": "turns V₂O₇ groups"}, {"frequency_cm-1": 154, "symmetry": "Au (∥ b)", "relative_intensity": 0, "raman_active": false, "kinetic_energy": "O 51%, Mg 47%"}, {"frequency_cm-1": 186, "symmetry": "Bg", "relative_intensity": null, "raman_active": true, "kinetic_energy": "O 47%, Mg 38%, V 16%"}, {"frequency_cm-1": 189, "symmetry": "Au (∥ b)", "relative_intensity": 0, "raman_active": false, "kinetic_energy": "O 61%, V 34%"}, {"frequency_cm-1": 191, "symmetry": "Ag", "relative_intensity": null, "raman_active": true, "kinetic_energy": "O 42%, V 36%, Mg 22%"}, {"frequency_cm-1": 195, "symmetry": "Bu (⊥ b)", "relative_intensity": 2, "raman_active": false, "kinetic_energy": "O 47%, V 27%, Mg 25%"}, {"frequency_cm-1": 219, "symmetry": "Au (∥ b)", "relative_intensity": 2, "raman_active": false, "kinetic_energy": "O 72%, V 16%", "motion": "bends V₂O₇ groups"}, {"frequency_cm-1": 221, "symmetry": "Ag", "relative_intensity": null, "raman_active": true, "kinetic_energy": "Mg 43%, O 36%, V 20%"}, {"frequency_cm-1": 228, "symmetry": "Bg", "relative_intensity": null, "raman_active": true, "kinetic_energy": "O 50%, Mg 29%, V 22%"}, {"frequency_cm-1": 252, "symmetry": "Ag", "relative_intensity": null, "raman_active": true, "kinetic_energy": "O 85%", "motion": "bends V₂O₇ groups"}, {"frequency_cm-1": 262, "symmetry": "Ag", "relative_intensity": null, "raman_active": true, "kinetic_energy": "O 43%, Mg 41%, V 16%"}, {"frequency_cm-1": 271, "symmetry": "Bg", "relative_intensity": null, "raman_active": true, "kinetic_energy": "O 60%, Mg 27%"}, {"frequency_cm-1": 277, "symmetry": "Bu (⊥ b)", "relative_intensity": 3, "raman_active": false, "kinetic_energy": "O 54%, Mg 36%"}, {"frequency_cm-1": 279, "symmetry": "Au (∥ b)", "relative_intensity": 0, "raman_active": false, "kinetic_energy": "O 61%, Mg 35%", "motion": "bends V₂O₇ groups"}, {"frequency_cm-1": 283, "symmetry": "Au (∥ b)", "relative_intensity": 0, "raman_active": false, "kinetic_energy": "O 60%, V 25%, Mg 15%", "motion": "bends V₂O₇ groups"}, {"frequency_cm-1": 296, "symmetry": "Bg", "relative_intensity": null, "raman_active": true, "kinetic_energy": "O 67%, V 17%, Mg 16%", "motion": "bends V₂O₇ groups"}, {"frequency_cm-1": 298, "symmetry": "Bu (⊥ b)", "relative_intensity": 5, "raman_active": false, "kinetic_energy": "O 47%, Mg 31%, V 22%", "motion": "bends V₂O₇ groups"}, {"frequency_cm-1": 308, "symmetry": "Ag", "relative_intensity": null, "raman_active": true, "kinetic_energy": "O 59%, Mg 41%"}, {"frequency_cm-1": 311, "symmetry": "Bg", "relative_intensity": null, "raman_active": true, "kinetic_energy": "O 78%", "motion": "bends V₂O₇ groups"}, {"frequency_cm-1": 312, "symmetry": "Bu (⊥ b)", "relative_intensity": 2, "raman_active": false, "kinetic_energy": "O 80%", "motion": "bends V₂O₇ groups"}, {"frequency_cm-1": 334, "symmetry": "Bu (⊥ b)", "relative_intensity": 2, "raman_active": false, "kinetic_energy": "O 87%", "motion": "bends V₂O₇ groups"}, {"frequency_cm-1": 354, "symmetry": "Bu (⊥ b)", "relative_intensity": 13, "raman_active": false, "kinetic_energy": "O 59%, Mg 29%", "motion": "stretches Mg–O"}, {"frequency_cm-1": 365, "symmetry": "Bg", "relative_intensity": null, "raman_active": true, "kinetic_energy": "O 65%, V 27%", "motion": "bends V₂O₇ groups"}, {"frequency_cm-1": 372, "symmetry": "Ag", "relative_intensity": null, "raman_active": true, "kinetic_energy": "O 69%, Mg 24%", "motion": "bends V₂O₇ groups"}, {"frequency_cm-1": 373, "symmetry": "Au (∥ b)", "relative_intensity": 4, "raman_active": false, "kinetic_energy": "O 74%, Mg 15%", "motion": "bends V₂O₇ groups"}, {"frequency_cm-1": 375, "symmetry": "Ag", "relative_intensity": null, "raman_active": true, "kinetic_energy": "O 71%, V 19%", "motion": "bends V₂O₇ groups"}, {"frequency_cm-1": 383, "symmetry": "Bu (⊥ b)", "relative_intensity": 13, "raman_active": false, "kinetic_energy": "O 45%, Mg 41%", "motion": "stretches Mg–O"}, {"frequency_cm-1": 388, "symmetry": "Bg", "relative_intensity": null, "raman_active": true, "kinetic_energy": "O 64%, Mg 25%", "motion": "bends V₂O₇ groups"}, {"frequency_cm-1": 389, "symmetry": "Bg", "relative_intensity": null, "raman_active": true, "kinetic_energy": "Mg 74%, O 25%", "motion": "stretches Mg–O"}, {"frequency_cm-1": 397, "symmetry": "Au (∥ b)", "relative_intensity": 7, "raman_active": false, "kinetic_energy": "Mg 46%, O 43%", "motion": "stretches Mg–O"}, {"frequency_cm-1": 405, "symmetry": "Ag", "relative_intensity": null, "raman_active": true, "kinetic_energy": "Mg 46%, O 41%", "motion": "stretches Mg–O"}, {"frequency_cm-1": 422, "symmetry": "Au (∥ b)", "relative_intensity": 3, "raman_active": false, "kinetic_energy": "O 53%, Mg 39%", "motion": "stretches Mg–O"}, {"frequency_cm-1": 424, "symmetry": "Ag", "relative_intensity": null, "raman_active": true, "kinetic_energy": "O 45%, Mg 44%", "motion": "stretches Mg–O"}, {"frequency_cm-1": 433, "symmetry": "Bg", "relative_intensity": null, "raman_active": true, "kinetic_energy": "O 51%, Mg 45%", "motion": "stretches Mg–O"}, {"frequency_cm-1": 439, "symmetry": "Au (∥ b)", "relative_intensity": 0, "raman_active": false, "kinetic_energy": "O 63%, Mg 35%", "motion": "bends V₂O₇ groups"}, {"frequency_cm-1": 455, "symmetry": "Bu (⊥ b)", "relative_intensity": 9, "raman_active": false, "kinetic_energy": "O 73%, Mg 25%", "motion": "bends V₂O₇ groups"}, {"frequency_cm-1": 457, "symmetry": "Bg", "relative_intensity": null, "raman_active": true, "kinetic_energy": "O 79%", "motion": "bends V₂O₇ groups"}, {"frequency_cm-1": 476, "symmetry": "Ag", "relative_intensity": null, "raman_active": true, "kinetic_energy": "O 73%, Mg 19%", "motion": "bends V₂O₇ groups"}, {"frequency_cm-1": 481, "symmetry": "Au (∥ b)", "relative_intensity": 8, "raman_active": false, "kinetic_energy": "O 75%, V 16%", "motion": "bends V₂O₇ groups"}, {"frequency_cm-1": 482, "symmetry": "Bu (⊥ b)", "relative_intensity": 1, "raman_active": false, "kinetic_energy": "O 67%, Mg 30%", "motion": "bends V₂O₇ groups"}, {"frequency_cm-1": 535, "symmetry": "Ag", "relative_intensity": null, "raman_active": true, "kinetic_energy": "V 54%, O 46%", "motion": "stretches V–O symmetrically"}, {"frequency_cm-1": 558, "symmetry": "Au (∥ b)", "relative_intensity": 0, "raman_active": false, "kinetic_energy": "V 43%, O 43%", "motion": "stretches V–O symmetrically"}, {"frequency_cm-1": 717, "symmetry": "Bu (⊥ b)", "relative_intensity": 100, "raman_active": false, "kinetic_energy": "O 76%, V 24%", "motion": "stretches V–O"}, {"frequency_cm-1": 765, "symmetry": "Bg", "relative_intensity": null, "raman_active": true, "kinetic_energy": "O 79%, V 21%", "motion": "stretches V–O"}, {"frequency_cm-1": 786, "symmetry": "Au (∥ b)", "relative_intensity": 13, "raman_active": false, "kinetic_energy": "O 64%, V 36%", "motion": "stretches V–O antisymmetrically"}, {"frequency_cm-1": 814, "symmetry": "Bu (⊥ b)", "relative_intensity": 58, "raman_active": false, "kinetic_energy": "O 63%, V 36%", "motion": "stretches V–O antisymmetrically"}, {"frequency_cm-1": 850, "symmetry": "Au (∥ b)", "relative_intensity": 34, "raman_active": false, "kinetic_energy": "O 73%, V 26%", "motion": "stretches V–O"}, {"frequency_cm-1": 861, "symmetry": "Ag", "relative_intensity": null, "raman_active": true, "kinetic_energy": "O 72%, V 27%", "motion": "stretches V–O antisymmetrically"}, {"frequency_cm-1": 873, "symmetry": "Bu (⊥ b)", "relative_intensity": 6, "raman_active": false, "kinetic_energy": "O 81%, V 19%", "motion": "stretches V–O antisymmetrically"}, {"frequency_cm-1": 891, "symmetry": "Ag", "relative_intensity": null, "raman_active": true, "kinetic_energy": "O 74%, V 26%", "motion": "stretches V–O antisymmetrically"}, {"frequency_cm-1": 902, "symmetry": "Bg", "relative_intensity": null, "raman_active": true, "kinetic_energy": "O 78%, V 22%", "motion": "stretches V–O antisymmetrically"}, {"frequency_cm-1": 942, "symmetry": "Bg", "relative_intensity": null, "raman_active": true, "kinetic_energy": "O 87%", "motion": "stretches V–O"}, {"frequency_cm-1": 945, "symmetry": "Ag", "relative_intensity": null, "raman_active": true, "kinetic_energy": "O 87%", "motion": "stretches V–O"}, {"frequency_cm-1": 957, "symmetry": "Au (∥ b)", "relative_intensity": 17, "raman_active": false, "kinetic_energy": "O 83%", "motion": "stretches V–O"}, {"frequency_cm-1": 965, "symmetry": "Bu (⊥ b)", "relative_intensity": 9, "raman_active": false, "kinetic_energy": "O 86%", "motion": "stretches V–O"}, {"frequency_cm-1": 996, "symmetry": "Bg", "relative_intensity": null, "raman_active": true, "kinetic_energy": "O 75%, V 25%", "motion": "stretches V–O antisymmetrically"}]}, "structure": {"cell": {"a": 7.51, "b": 8.291, "c": 10.124, "beta": 111.64}, "sites": [["Mg", "8f", 0.1764, 0.0742, 0.4792], ["V", "8f", 0.2413, 0.2609, 0.7926], ["O", "4e", 0, 0.6781, 0.25], ["O", "8f", 0.1112, 0.094, 0.1042], ["O", "8f", 0.2203, 0.2638, 0.3628], ["O", "8f", 0.2221, 0.4105, 0.1177]], "relaxed_in": "r²SCAN", "starting_structure": "a guess, made by putting other elements into another crystal's structure, and relaxing or resizing it with learned potentials"}, "ground_state": {"method": "r²SCAN", "program": "dft", "energy_above_hull_meV_per_atom": 9, "magnetic_order": "none"}, "notes_on_the_results": {"notes": ["The Born charges, as means over directions and each element's atoms, are 2.47 for Mg, 3.89 for V and −1.82 for O. A line's dipole needn't follow from the mean Born charges, since their principal values run from 1.96 to 2.84 for Mg and from −5.38 to −0.49 for O.", "The remaining notes are on the crystal's structure and ground state.", "The crystal lies 9 meV per atom above another structure of this formula, a measured one (COD 9009746) in space group P2_1/c."]}, "run_times": {"this_property": ["r²SCAN DFPT Γ-point phonons, permittivity and Born charges with their ground state (22 atoms, 30 k-points, further k-points of its own for the field's response): 40 s on 16 vCPUs (AMD EPYC)."]}}